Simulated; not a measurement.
{"step": "Si–H → H in one of that atom's back bonds", "site": "a dangling bond on Si, backed by one Ge, one O and one Si", "place": "0.7 Å into the Si₀.₅Ge₀.₅ from interface 2, strained Si₀.₅Ge₀.₅(001) under SiO₂", "stack": "SiO₂ on strained Si₀.₅Ge₀.₅(001)", "series": ["H that leaves one passivated site, to end in a back bond (at H111, a dangling bond on Si, backed by one Ge, one O and one Si) in a stack of SiO₂ on strained Si₀.₅Ge₀.₅(001), by the charge", "the step X–H → H in one of that atom's back bonds (X is the site's own atom), at the dangling bonds in a stack of SiO₂ on strained Si₀.₅Ge₀.₅(001)", "X–H → H in one of that atom's back bonds (X is the site's own atom), at the dangling bond that H111 leaves in a stack of SiO₂ on Si(001) (model 3), and in stacks of the same bonding, by the channel's share of Ge"], "model": "The clean cell has 208 atoms and is 10.9 × 10.9 Å in the plane. It repeats 18 Å of Si₀.₅Ge₀.₅ and 12 Å of amorphous SiO₂, with no vacuum. In the plane the Si₀.₅Ge₀.₅ has r²SCAN's lattice constant of Si (a = 5.444 Å). The alloy is ordered, but its atoms that bond to the film's anions are all Si, and so are those that bear H. Its band edges are those of a 16-atom cell, which in r²SCAN lay within 0.06 eV (about 10% of the gap) of the mean of six random 64-atom ones. The film is one small, fully bonded network of about 2.2 g/cm³, which stands in for the glass. The channel's atoms with one, two and three bonds to O number 2, 5 and 2 at interface 1, and 2, 5 and 0 at interface 2. The cell has the bonds of a model of SiO₂ on Si(001). That is one of 48 networks that were annealed by switching bonds under a model of springs, with six H atoms on chosen sorts of site. The learned potential PET-MAD relaxed the lowest, and r²SCAN chose among eight for a low energy, a clean gap, a small field in the channel and a usual density. The cell was aged until 47 anneals and pushes with PET-MAD proposed nothing that r²SCAN put 0.01 eV lower. r²SCAN then relaxed its atoms and its period. A real interface has many local structures, and this is only one. The disorder of so small a cell leaves a built-in field of about 0.5 V/nm in the film, in HSE06, which shifts its levels with depth.", "method": "Plane-wave PAW DFT in our DFT code, with waves that fade out about a cutoff of 510 eV and end at 561, the one k-point (¼, ¼, ¼) and 0.01 eV of Gaussian smearing. A model of springs sketched routes for this step, with its possible partners and the sides from which they meet. PET-MAD and another learned potential followed those, and proposed 5 routes. The meta-GGA r²SCAN took a single point at each one's top, and relaxed the ends of the lowest 4, with all atoms free in a fixed lattice. It ran a climbing-image nudged elastic band of five inner images on 1 of them. The screened hybrid HSE06 then relaxed that route's ends and band again. The values in the double range-separated hybrid HISS are single points on HSE06's structures. The values in the GGA RPBE are single points on r²SCAN's structures. The periodic images of each stage's fitted dipole are removed by this study's own model of layered dielectrics. Every functional's start, top and end were solved with a search for lower electronic states. This is one step at one site of one model, and another mechanism can be lower. The energies have no vibrations, tunnelling or temperature.", "known_errors": "Against 10 measured activation energies of H₂'s reaction with dangling bonds and of the H's loss, with zero-point terms, HSE06 was 0.35 eV off on average (16% of their size). That missed our marks, but beat predicting no change between like cases. The others' mean misses were: HISS 0.36 eV (17%), r²SCAN 0.39 eV (18%). At the Si and Ge of a channel, its barriers counted from H₂ in the gas were on average 0.33 eV too low (21%), and its energies to free an H atom 0.48 eV too high (18%). Some of the measured barriers count from H₂ dissolved in the oxide, which could move that first error by 0.1 eV (6%) either way. Those are all in Si, SiGe, SiC or SiO₂, and no other material's, passivant's or step's energy was checked. In 162 cases drawn at random, a wider search from another seed found a top over 0.1 eV lower in r²SCAN for 11, by up to 1.05 eV (65% of its barrier). In 124 cases, VASP's r²SCAN barrier on the same structures differed by 0.01 eV on average (0.9%).", "conventions": "The reaction energy is the end's less the start's. Each is this route's own local minimum, with the reactants or the products side by side, and their lowest form can lie well under it. Atoms keep their numbers in the clean stack, but for added ones and the site's own H, which follow those, and z runs across the layers. Each near atom is given in one periodic image, so a bond may cross the cell's edge. An IAO charge is an atom's charge in our DFT code's intrinsic atomic orbitals.", "bonds_in_HSE06": {"broken": ["Si1–Si10"], "formed": ["Si10–H209"]}, "barrier_eV": {"HSE06": 1.92, "HISS": 2.16, "r²SCAN": 1.83, "RPBE": 1.7}, "reverse_barrier_eV": {"HSE06": 0.06, "HISS": 0.11, "r²SCAN": 0.04, "RPBE": 0.02}, "reaction_energy_eV": {"HSE06": 1.86, "HISS": 2.06, "r²SCAN": 1.79, "RPBE": 1.67}, "agreement_of_the_functionals": {"spread_of_the_barrier": "0.46 eV, or 24% of HSE06's barrier", "all_give_the_reaction_energy_one_sign": true}, "paths": {"HSE06": {"distance_along_it_angstrom": [0.0, 0.47, 0.93, 1.34, 1.84, 2.29, 2.8], "uncorrected_energy_eV": [0.0, 0.04, 0.15, 0.42, 1.41, 1.92, 1.86], "lengths_angstrom": {"Si1–Si10": [2.34, 2.32, 2.31, 2.3, 2.5, 2.81, 3.08], "Si10–H209": [3.25, 3.13, 2.91, 2.59, 2.16, 1.84, 1.62]}}, "r²SCAN": {"distance_along_it_angstrom": [0.0, 0.48, 0.91, 1.4, 1.84, 2.34, 2.82], "uncorrected_energy_eV": [0.0, 0.03, 0.13, 0.45, 1.29, 1.83, 1.79], "lengths_angstrom": {"Si1–Si10": [2.34, 2.33, 2.31, 2.31, 2.48, 2.83, 3.07], "Si10–H209": [3.28, 3.16, 2.97, 2.59, 2.2, 1.86, 1.64]}}}, "hydrogen's_vibrations_in_r²SCAN": {"moving_atoms_with_all_others_held": ["H209"], "harmonic_modes_per_cm": {"start": [619, 782, 2335], "top": [297, 773, 1881], "end": [691, 879, 1608]}, "note": "The top's unstable mode needs atoms that are held here, so it isn't among these, and the top's zero-point term keeps a mode too many.", "zero_point_energy_to_add_eV": {"barrier": {"H": -0.049, "D": -0.034}, "reverse_barrier": {"H": -0.014, "D": -0.01}, "reaction_energy": {"H": -0.035, "D": -0.025}}}, "rates": {"about": "Estimates as (kT/h) exp(−barrier/kT), with any zero-point term above, and with no entropy or tunnelling. They are for atoms that already lie as at that end, so the supply of a reactant isn't in them. A barrier under 0.15 eV has none, nor has a path with no top between its ends, or an end that is held or that lies over a dip. The isotope ratio is from the harmonic partition functions of the modes above. An error of 0.1 eV is a factor of 18 at 125 °C, and of 6 at 400 °C.", "forward at 125 °C": {"log10_per_second": {"HSE06": -10.8, "HISS": -13.8, "r²SCAN": -9.6, "RPBE": -8.0}, "spread_in_decades": 5.8, "rate_over_that_with_D_for_every_moving_H": 1.4}, "forward at 400 °C": {"log10_per_second": {"HSE06": -0.9, "HISS": -2.7, "r²SCAN": -0.2, "RPBE": 0.8}, "spread_in_decades": 3.5, "rate_over_that_with_D_for_every_moving_H": 1.2}}, "electrons_in_HSE06": {"gap of Si₀.₅Ge₀.₅, eV": 0.74, "start": {"iao_charges": {"H209": -0.11, "Si1": 0.71, "Si10": -0.12}}, "top": {"iao_charges": {"H209": -0.07, "Si1": 0.52, "Si10": 0.01}, "localised orbitals over the valence edge of Si₀.₅Ge₀.₅": [{"eV": -0.6, "spin": "both", "filling": 1.0, "largest_shares": {"Si1": 0.18, "Si10": 0.09, "Ge9": 0.05, "H209": 0.05}}]}, "end": {"iao_charges": {"H209": -0.11, "Si1": 0.53, "Si10": 0.1}, "localised orbitals over the valence edge of Si₀.₅Ge₀.₅": [{"eV": -0.64, "spin": "both", "filling": 1.0, "largest_shares": {"Si1": 0.24, "Ge9": 0.12, "O154": 0.05, "H209": 0.04}}]}}, "ends_in_HSE06": {"start": [{"atom": "H209", "bonds_angstrom": {"Si1": 1.459}}, {"atom": "Si1", "bonds_angstrom": {"H209": 1.459, "O154": 1.635, "Si10": 2.336, "Ge9": 2.362}, "bond_angles_degrees": [105.6, 105.7, 107.3, 108.0, 114.6, 116.0]}, {"atom": "Si10", "bonds_angstrom": {"Si1": 2.336, "Si19": 2.346, "Si4": 2.361, "Ge18": 2.405}, "bond_angles_degrees": [104.8, 106.5, 108.5, 109.3, 111.7, 115.5]}], "end": [{"atom": "H209", "bonds_angstrom": {"Si10": 1.615, "Si1": 1.658}, "bond_angles_degrees": [140.6]}, {"atom": "Si1", "bonds_angstrom": {"H209": 1.658, "O154": 1.659, "Ge9": 2.457}, "bond_angles_degrees": [96.9, 98.7, 104.5]}, {"atom": "Si10", "bonds_angstrom": {"H209": 1.615, "Si19": 2.343, "Si4": 2.364, "Ge18": 2.385}, "bond_angles_degrees": [89.7, 102.6, 106.0, 111.8, 118.3, 127.8]}]}, "near_atoms_in_HSE06_angstrom": {"start": {"H209": [-0.77, 1.12, -0.77], "Si1": [-1.37, 0.23, 0.21], "Si10": [0.11, -1.02, 1.52], "O154": [-2.3, -0.81, -0.65], "O187": [1.17, 2.01, -0.91], "O161": [1.85, -1.81, -1.18], "Si4": [1.24, -2.57, 0.14], "Si133": [1.34, 1.69, -2.49], "Ge18": [1.51, 0.39, 2.86], "Ge9": [-2.58, 1.63, 1.68], "O202": [2.14, 0.32, -2.74], "O178": [-0.11, 1.48, -3.18], "Si2": [1.7, 3.16, 0.13], "O205": [0.17, -3.73, -0.35], "Si129": [-3.12, -1.28, -1.95], "Si19": [-1.21, -2.34, 2.94], "O189": [-3.79, 0.03, -2.66], "Ge11": [-2.56, -3.65, 1.47], "O156": [-3.24, 3.33, -0.88], "Si142": [-1.21, 2.41, -3.9], "O207": [-1.62, 3.62, -2.91], "Si6": [-4.14, 2.79, 0.35], "Si28": [0.18, -3.71, 4.25]}, "top, those over 0.1 Å from the start": {"H209": [0.0, 0.0, 0.0], "Si1": [-1.41, 0.54, -0.27], "O154": [-2.25, -0.8, -0.74], "O187": [1.08, 2.06, -0.9], "Ge9": [-2.48, 1.57, 1.65]}, "end, those over 0.1 Å from the start": {"H209": [-0.16, -0.15, 0.32], "Si1": [-1.45, 0.6, -0.39], "Si10": [0.21, -1.06, 1.6], "Ge9": [-2.48, 1.56, 1.63]}}, "other_routes_in_r²SCAN": ["Its end relaxed to the start's bonds, or most of the way."], "run_times": ["r²SCAN relaxation in our DFT code (208 atoms): 57 s on 16 vCPUs (AMD EPYC).", "r²SCAN single point with a search for lower states in our DFT code, 4 runs (208 atoms): 113 to 466 s each on 16 vCPUs (AMD EPYC, Intel Xeon).", "sketches of the reaction's routes from a model of springs: 5 s on 2 vCPUs (AMD EPYC).", "searches for saddles and their ends with a learned potential, and not DFT (208 atoms): 18 s on one shared H100.", "r²SCAN single point in our DFT code, 5 runs (208 atoms): 37 to 65 s each on 16 vCPUs (AMD EPYC, Intel Xeon).", "r²SCAN relaxation of a reaction's end in our DFT code, 8 runs (208 atoms): 58 to 240 s each on 16 vCPUs (AMD EPYC, AMD EPYC 9755, Intel Xeon).", "search of the reaction's routes with the learned potential PET-MAD (208 atoms): 961 s on 16 vCPUs (AMD EPYC).", "r²SCAN elastic band in our DFT code (208 atoms): 870 s on 16 vCPUs (Intel Xeon).", "HSE06 relaxation in our DFT code (208 atoms): 292 s on 16 vCPUs (AMD EPYC).", "HSE06 single point with a search for lower states in our DFT code (208 atoms): 31 s on one H200.", "HSE06 relaxation of a reaction's end in our DFT code, 2 runs (208 atoms): 321 to 916 s each on 16 vCPUs (AMD EPYC, Intel Xeon).", "HSE06 elastic band in our DFT code (208 atoms): 2,429 s on 32 vCPUs (AMD EPYC 9755).", "HSE06 single point with a search for lower states in our DFT code, 3 runs (208 atoms): 754 to 1,173 s each on 32 vCPUs (Intel Xeon).", "HISS single point with a search for lower states in our DFT code, 3 runs (208 atoms): 545 to 798 s each on 32 vCPUs (AMD EPYC).", "HISS single point with a search for lower states in our DFT code (208 atoms): 64 s on one H100.", "RPBE single point with a search for lower states in our DFT code, 4 runs (208 atoms): 84 to 217 s each on 16 vCPUs (AMD EPYC, AMD EPYC 9755, Intel Xeon).", "r²SCAN displacements of hydrogen in our DFT code, 3 runs (208 atoms): 137 to 445 s each on 16 vCPUs (AMD EPYC, Intel Xeon)."]}